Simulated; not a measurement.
{"formula": "Sc2CoCu", "space_group": "P4/mmm", "property": "magnetic ordering temperature, exchange couplings and magnons", "method": {"name": "r²SCAN linear response, with a classical Monte Carlo", "program": "The DFT code and UppASD 6.0.2"}, "notes": ["The spins are turned slightly, with all the electrons free to relax, and the energy is mapped on E = −Σ J e·e over pairs of unit vectors, so a positive J favours parallel spins.", "The model leaves out anisotropy, which can hold a collinear order against a small gain.", "The Curie–Weiss temperature is much rougher than an ordering temperature, and can have the wrong sign where couplings compete.", "A coupling's neighbours are the number of such pairs that an atom of its first site has, on average.", "The remaining notes are on the crystal's structure and ground state.", "r²SCAN puts the magnetic metals Cr, Fe and Co too low in energy beside many of their compounds, so one that has been made can seem unstable, most of all where that element is among its competing phases.", "r²SCAN can give a metal moments that are too large, or that the real one lacks, and can choose the wrong order."], "caution": "Some of these results are doubtful; see the notes after them.", "values": {"curie_temperature_K": null, "mean_field_temperature_K": null, "curie_weiss_temperature_K": 343, "model_keeps_the_order": false, "magnon_bandwidth_meV": null, "mean_spins_by_hirshfeld_partitioning_μB": {"Co": 1.29}, "chief_couplings": [{"pair": "Co–Co", "distance_Å": 3.24, "neighbours": 2, "J_meV": 28.5}, {"pair": "Co–Co", "distance_Å": 4.49, "neighbours": 4, "J_meV": -4.9}, {"pair": "Co–Co", "distance_Å": 5.54, "neighbours": 8, "J_meV": 2.9}, {"pair": "Co–Co", "distance_Å": 6.36, "neighbours": 4, "J_meV": 2.0}, {"pair": "Co–Co", "distance_Å": 6.48, "neighbours": 2, "J_meV": 15.7}, {"pair": "Co–Co", "distance_Å": 7.13, "neighbours": 8, "J_meV": -1.5}, {"pair": "Co–Co", "distance_Å": 12.96, "neighbours": 2, "J_meV": 1.5}]}, "structure": {"cell": {"a": 4.494, "c": 3.239}, "sites": [["Sc", "2e", 0, 0.5, 0.5], ["Co", "1a", 0, 0, 0], ["Cu", "1c", 0.5, 0.5, 0]], "relaxed_in": "r²SCAN", "starting_structure": "a calculated one from the Alexandria database"}, "ground_state": {"method": "r²SCAN", "program": "dft", "energy_above_hull_meV_per_atom": 29, "magnetic_order": "ferromagnetic"}, "notes_on_the_results": {"notes": ["In this calculation it is a metal. The moment on Sc (0.27 μB) counts as induced, and not as a spin. Induced moments are by Hirshfeld's partitioning. The spins of Co are given the atoms' own moments, by Hirshfeld's partitioning, since the DFT code's figure for the moment that turns with each is much smaller, or of the other sign. The magnons depend on that choice, and are rough.", "All of one atom's couplings add up to: Co +88.8 meV. The model fades them out between 12 and 24 Å, and each sum is of the faded ones, though the chief couplings are given whole.", "Cooled in UppASD, the model ends in a spiral with a period of about 8.8 Å, 5.8 meV per spin below this order. That gain is 11.5% of the cooled state's energy. In that state the Co–Co pairs at 4.49 Å that are parallel in this order have a mean cosine of −0.12, and the Co–Co pairs at 5.54 Å that are parallel in this order have a mean cosine of −0.12.", "In a classical Monte Carlo (UppASD) the cooled state orders at 209 K, against 388 K in mean field. Since that state isn't the collinear order that was calculated, neither of its temperatures is given as a value. Couplings from small turns may not hold so far from the calculated order, so they suggest only that turning some spins would lower it.", "The response is on a k-mesh of 1,458 points, with a smearing of 0.1 eV.", "A metal's distant couplings converge slowly. In our test on 142 metals of up to 16 atoms, by the force theorem, a k-mesh 1.5 times as fine, with the couplings faded out by 36 Å, changed the mean-field temperature by a median 1%. It changed those stiffnesses and magnon speeds that we would give as values by a median 3%, and one in ten by over 14%, and it reversed the order's stability against small turns in 9 of the metals.", "The remaining notes are on the crystal's structure and ground state.", "The crystal lies 29 meV per atom above another structure of this formula, one from Alexandria in space group P4/mmm too but with its atoms arranged differently."]}, "run_times": {"this_property": ["r²SCAN single point (4 atoms, 216 k-points, spin-polarised, light settings): 6 s on 4 vCPUs (Intel Xeon).", "r²SCAN single point with exchange couplings (4 atoms, 1,458 k-points, spin-polarised): 12 min on 4 vCPUs (Intel Xeon).", "UppASD, classical Heisenberg Monte Carlo temperature scan with the model's ground state (1 spin and 443 couplings per cell, supercells of some thousands of spins): 6.5 min on 2 vCPUs (Intel Xeon).", "Together these used 63 vCPU-minutes."]}}